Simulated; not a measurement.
{"formula": "Li4ScPu3Se8", "space_group": "R-3m", "property": "relaxed structure and formation energy", "method": {"name": "r²SCAN", "program": "dft", "known_error": "On compounds of Pa to Cm in our tests, with or without rVV10, it missed over 50 measured formation enthalpies by 0.07 to 0.08 eV per atom and 147 volumes by 2.2% on average."}, "notes": ["A learned potential took the relaxation's first steps, and DFT finished it. No distortion of lower symmetry was looked for, except any that an order of spins or orbitals brings, so the crystal may be unstable against one.", "The values with spin–orbit coupling rest on a further run, with no atom moved and the spins started along c. All the others leave it out. With Pa to Cm we haven't tested the coupling's effect on the formation energy against measurement, and it can differ much between functionals and between programs.", "The hull is built from a list of measured and predicted phases of these elements, in the same method. Most of those were relaxed by a learned potential and then loosely by DFT, which in a few left the potential's cell as it was.", "In our tests the cohesive energies of 22 transition metals missed by 0.4 eV per atom on average, and a compound carries its elements' errors in proportion.", "In our tests the cohesive energies of Th to Cm missed by up to 1 eV per atom.", "The density takes Pu's mass number as 244.", "A label such as Li1 counts that element's sites, in the structure's order.", "Our list of phases has no other structure of this formula, so none was compared.", "A partly filled 5f shell has several states in r²SCAN, and a calculation can end in one that is up to 0.1 eV per atom above the lowest, with another gap and another ranking of the magnetic orders.", "The moments on plutonium are the spins alone, without the orbital moment, which opposes the spin and is usually as large or larger. The real moments on plutonium, and their order, may be quite different, or they may vanish. With five 5f electrons plutonium's real moment is about 1 μB at most, and with six it is zero, so a larger spin here doesn't mean a larger real moment.", "Plutonium has no stable isotope, so this crystal is radioactive.", "Whether the band gap is direct is left open, since the calculated cell is nearly 4 copies of a smaller one, whose bands it folds together. r²SCAN puts the filled 5f levels of plutonium too high and the empty ones too low, so the real gap may be much wider than r²SCAN's.", "With spin–orbit coupling a gap in r²SCAN is usually too narrow, so it needn't be nearer the real one than the gap without.", "r²SCAN can choose the wrong magnetic order, or give one to a crystal that really has none."], "caution": "Some of these results are doubtful; see the notes after them.", "values": {"formation_energy_eV_per_atom": -1.77, "energy_above_hull_meV_per_atom": 6, "cohesive_energy_eV_per_atom": 4.29, "band_gap_eV": 0.73, "density_g_per_cm3": 6.35, "volume_Å3_per_atom": 23.5, "magnetic_order": "ferromagnetic", "kind_of_order_is_decided_in_this_method": false, "net_moment_μB_per_formula_unit": 15.0, "formation_energy_with_spin_orbit_eV_per_atom": -1.755, "band_gap_with_spin_orbit_eV": 0.61, "dimensions_of_bonding": 3, "is_polar": false, "nearest_neighbours_Å": {"Sc–Se": 2.77, "Li–Se": 2.83, "Pu–Se": 2.9}, "neighbours": {"Li1": "6 Se at 2.96 Å [LiSe₆ octahedron]", "Li2": "6 Se at 2.83 Å [LiSe₆ octahedron]", "Sc": "6 Se at 2.77 Å [ScSe₆ octahedron]", "Pu": "6 Se (2 at 2.90 and 4 at 2.91 Å) [PuSe₆ octahedron, angles 85 to 95°]", "Se1": "3 Li at 2.83 Å and 3 Pu at 2.90 Å", "Se2": "1 Sc at 2.77 Å, 3 Li (2 at 2.83 and 1 at 2.96 Å) and 2 Pu at 2.91 Å"}, "lowest_mixture_of_other_formulas": [{"formula": "Pu2Se3", "space_group": "Pnma", "share_of_atoms": 0.469, "formation_energy_eV_per_atom": -1.955, "structure_is_from": "the Materials Project"}, {"formula": "Li2Se", "space_group": "Fm-3m", "share_of_atoms": 0.281, "formation_energy_eV_per_atom": -1.429, "structure_is_from": "the Materials Project"}, {"formula": "LiScSe2", "space_group": "R-3m", "share_of_atoms": 0.25, "formation_energy_eV_per_atom": -1.831, "structure_is_by_analogy": true}], "energy_above_that_mixture_meV_per_atom": 6}, "structure": {"cell": {"a": 8.197, "c": 19.381}, "sites": [["Li", "3a", 0, 0, 0], ["Li", "9e", 0.5, 0, 0], ["Sc", "3b", 0, 0, 0.5], ["Pu", "9d", 0.5, 0, 0.5], ["Se", "6c", 0, 0, 0.253], ["Se", "18h", 0.1587, 0.8413, 0.5828]], "relaxed_in": "r²SCAN", "before_relaxation": {"source": "a calculated one from the Alexandria database", "space_group": "R-3m", "cell": {"a": 8.132, "c": 19.278}, "sites": [["Li", "3a", 0, 0, 0], ["Li", "9e", 0.5, 0, 0], ["Sc", "3b", 0, 0, 0.5], ["Pu", "9d", 0.5, 0, 0.5], ["Se", "6c", 0, 0, 0.2519], ["Se", "18h", 0.1602, 0.8398, 0.5834]]}}, "notes_on_the_results": {"notes": ["Through its 6 Se, Li1 shares edges with 6 Li and 6 Pu, and corners with 6 Sc. Through its 6 Se, Li2 shares edges with 6 Li, 2 Sc and 4 Pu, and corners with 6 Pu. Through its 6 Se, Sc shares edges with 6 Li and 6 Pu, and corners with 6 Li. Through its 6 Se, Pu shares edges with 6 Li, 2 Sc and 4 Pu, and corners with 6 Li.", "The formation energy is relative to bcc Li, hcp Sc (ferromagnetic in r²SCAN, unlike the real metal; the moments lower that metal by about 40 meV per Sc atom), distorted δ-Pu (not its usual form, antiferromagnetic in r²SCAN, unlike the real metal) and trigonal Se.", "The magnetic order is undecided, since the lowest states are too close to rank with confidence.", "Spin–orbit coupling changes the gap by at most a third, and on average narrows the direct gaps by under a third of the least one, so the bands are taken not to be inverted by it."]}, "run_times": {"relaxation_and_ground_state": ["The learned potential PET-OMat, first guess at the structure, which DFT may not use (16 atoms): 6 s on 4 vCPUs (AMD EPYC).", "r²SCAN single point, 5 runs (16 atoms, spin-polarised): from 50 s to 2.4 min (both of those: 3×3×3 k-mesh, light settings) on 4 vCPUs (Intel Xeon), summing to 7.2 min.", "r²SCAN single point, 7 runs (spin-polarised): from 31 s (32 atoms, 25 k-points, light settings) to 10 min (32 atoms, 32 k-points, light settings) on 16 vCPUs, summing to 22 min.", "r²SCAN relaxation, 5 runs (spin-polarised): from 44 s (16 atoms, 5×5×5 k-mesh, 2 steps) to 3.4 min (16 atoms, 4×4×4 k-mesh, 7 steps) on 16 vCPUs, summing to 8.8 min.", "r²SCAN single point with band energies, 3 runs (16 atoms, spin-polarised): from 29 s (3×3×3 k-mesh, bands at 18 k-points) to 78 s (128 k-points, bands at 61 k-points) on 16 vCPUs (Intel Xeon), summing to 2.8 min.", "r²SCAN+SOC single point with band energies, 2 runs (16 atoms, 3×3×3 k-mesh): 5.0 min (bands at 18 k-points) and 16 min (with a search for the band edges over many further k-points) on 16 vCPUs (Intel Xeon).", "Together these used 15 vCPU-hours."]}}